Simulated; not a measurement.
{"formula": "Pr2CoPtO6", "space_group": "P2_1/c", "property": "electric field gradients and quadrupole couplings", "method": {"name": "r²SCAN+U (U = 2.3 eV on Co)", "program": "our DFT code", "known_error": "In our tests on 74 crystals, none a known magnet or with a U, 83 quadrupole couplings lay typically 10% from the measured ones, but small ones can be far off, and in four salts with nearly degenerate d orbitals Fe's Mössbauer splittings were mostly 1.6 to 3 times too large."}, "notes": ["The gradients are for atoms at rest. Vzz is the tensor's principal value of largest size. A coupling is the size of eQVzz/h, for the isotope's tabulated quadrupole moment Q (Stone, IAEA, INDC(NDS)-0833, 2021). A site's number counts its element's sites in the structure's order.", "Spin–orbit coupling is left out, which can move the gradients at and beside Pt. In our tests it moved some heavy elements' by next to nothing, and Bi's in Bi₂Se₃ by over half.", "The gradients are those of the magnetic state, whose order, uneven filling of the orbitals or slight distortion can give a site a gradient or an asymmetry that the structure's symmetry forbids. Where it makes a site's atoms differ, the largest is given. An NQR line leaves out the hyperfine field of that order, which would split it.", "Any hyperfine field from the 4f moments of Pr is left out.", "The remaining notes are on the crystal's structure and ground state.", "Pr is calculated as trivalent, with its 4f electrons held in the core, so their moment and levels are left out. Its PAW file is pslibrary's, regenerated with an added f projector that was set by agreement with VASP.", "Pr's filled 4f level can really lie above the anions' bands, and narrow the gap greatly.", "VASP's runs for spin–orbit coupling didn't start from the ground state's filling of the orbitals, and with a U they may have ended in others.", "In our tests on oxides, the gap in r²SCAN with a U missed measured ones by 0.5 eV on average, and was about as often too wide as too narrow.", "The ground state's values with spin–orbit coupling are our DFT code's without it, plus the changes that VASP finds in r²SCAN+U, since our DFT code can't add it with our PAW files that hold 4f electrons in the core.", "r²SCAN+U can choose the wrong magnetic order, or give one to a crystal that really has none."], "caution": "The crystal's structure or ground state is in some doubt; see the notes after the results.", "structure": {"cell": {"a": 5.492, "b": 5.784, "c": 9.585, "beta": 124.94}, "sites": [["Pr", "4e", 0.2671, 0.0617, 0.7501], ["Co", "2a", 0, 0, 0], ["Pt", "2d", 0.5, 0, 0.5], ["O", "4e", 0.1574, 0.0275, 0.2515], ["O", "4e", 0.2492, 0.6983, 0.0478], ["O", "4e", 0.3561, 0.2073, 0.0502]], "relaxed_in": "r²SCAN+U (U = 2.3 eV on Co)", "starting_structure": "a calculated one from the Open Quantum Materials Database"}, "values": {"sites": {"Pr": {"Vzz_1e21_V_per_m2": null}, "Co": {"Vzz_1e21_V_per_m2": 8.91, "asymmetry": 0.54, "Vzz_axis": "at 51° to its shortest bond (to O)", "isotope": "59Co", "quadrupole_coupling_size_MHz": 90.5, "highest_NQR_line_MHz": 18.8}, "Pt": {"Vzz_1e21_V_per_m2": null}, "O1": {"Vzz_1e21_V_per_m2": 11.6, "asymmetry": 0.06, "isotope": "17O", "quadrupole_coupling_size_MHz": 7.18, "highest_NQR_line_MHz": 2.15}, "O2": {"Vzz_1e21_V_per_m2": 11.8, "asymmetry": 0.11, "isotope": "17O", "quadrupole_coupling_size_MHz": 7.3, "highest_NQR_line_MHz": 2.19}, "O3": {"Vzz_1e21_V_per_m2": 12.0, "asymmetry": 0.17, "isotope": "17O", "quadrupole_coupling_size_MHz": 7.41, "highest_NQR_line_MHz": 2.21}}}, "ground_state": {"method": "r²SCAN+U", "program": "our DFT code", "energy_above_hull_meV_per_atom": 0, "magnetic_order_without_4f_moments": "antiferromagnetic"}, "notes_on_the_results": {"notes": ["In 10²¹ V/m², Vzz comes out as −10.4 (asymmetry 0.22) at Pr. That isn't given as a value, since the 4f electrons are frozen as a round shell, which leaves out their own gradient.", "In 10²¹ V/m², Vzz comes out as −2.6 (asymmetry 0.71) at Pt. That isn't given as a value, since it's what is left of large parts that cancel, on which our codes have disagreed.", "By Löwdin's projections, Co's d orbitals hold 7.22 electrons, and dxy + dx²−y² − (dxz + dyz)/2 − dz² is +0.36, with z along the axis of Vzz. These counts move charge from anions to cations, so they compare only between sites with like neighbours, and to about 0.03 electron. A positive imbalance makes Vzz more positive, but uneven p orbitals, which aren't counted, often outweigh it.", "The remaining notes are on the crystal's structure and ground state.", "The electrons with a U may settle in several states, and this is the lowest that a search found in this cell."]}, "run_times": {"this_property": ["Our DFT code, r²SCAN+U single point with electric field gradients (40 atoms, 80 k-points, spin-polarised): 76 s on 16 vCPUs (AMD EPYC).", "Our DFT code, r²SCAN+U single point (40 atoms, 80 k-points, spin-polarised): 87 s on 16 vCPUs (AMD EPYC).", "Together these used 43 vCPU-minutes."]}}